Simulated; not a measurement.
{"formula": "Ag2Sc2ZrS6", "space_group": "P-31m", "property": "orbital make-up of the electronic states", "method": {"name": "r²SCAN, with Löwdin's projections of the states", "program": "our DFT code", "known_error": "In our tests on 61 crystals, our DFT code and VASP agreed within 0.05 eV on a centre and 1 point on a share nine times in ten, but another choice of orbitals often changes a share by 10 to 60% of itself, and typically moves a centre by 0.1 eV, or by 0.3 for an early metal's d and 0.7 for a metal's p."}, "notes": ["Our DFT code projects the states on free atoms' orbitals, made orthogonal by Löwdin's method, and our own script averages over energy, so counts and shares are approximate.", "A shell's centre is the mean energy of the middle 80% of its filled states, over all its element's atoms, and its marks are the means around their 10% and 90% points. Its count includes its share of the bonds, so a formally empty shell has one too.", "The shares of the highest filled and the lowest empty state are means over any states that are degenerate with them. Those within 0.3 eV can differ, since a flatter band nearby can outweigh that state.", "The rest of the states lies in shells that aren't named, such as most elements' outer s, or in no orbital, as between the atoms. Most metals' empty p shells aren't projected on, so their neighbours' counts and shares take in part of that weight.", "The d shell of Sc is wide enough to take in part of the neighbours' states, so its weight in the filled states can be too high.", "The remaining notes are on the crystal's structure and ground state.", "r²SCAN puts Cu's and Ag's filled d levels too high, so such a compound's gap is typically 0.6 to 1.1 eV too narrow, and can close."], "structure": {"cell": {"a": 6.403, "c": 6.392}, "sites": [["Ag", "2c", "1/3", "2/3", 0], ["Sc", "2d", "1/3", "2/3", 0.5], ["Zr", "1b", 0, 0, 0.5], ["S", "6k", 0.3311, 0, 0.2726]], "relaxed_in": "r²SCAN", "starting_structure": "a calculated one from the Alexandria database"}, "values": {"filled_shells": {"Ag 4d": {"electrons_per_atom": 9.8, "centre_eV": -3.17, "lower_mark_eV": -4.3, "upper_mark_eV": -1.4}, "Sc 3d": {"electrons_per_atom": 1.7, "centre_eV": null, "lower_mark_eV": null, "upper_mark_eV": -1.1}, "Zr 4d": {"electrons_per_atom": 2.6, "centre_eV": null, "lower_mark_eV": null, "upper_mark_eV": -1.2}, "S 3p": {"electrons_per_atom": 4.8, "centre_eV": -2.74, "lower_mark_eV": -4.5, "upper_mark_eV": -0.8}}, "shares_within_0.3_eV_of_the_valence_band_top_percent": {"S 3p": 72, "Ag 4d": 21, "Sc 3d": 2, "Zr 4d": 2, "the rest": 3}, "shares_within_0.3_eV_of_the_conduction_band_bottom_percent": {"Sc 3d": 38, "Zr 4d": 35, "S 3p": 13, "Ag 4d": 1, "the rest": 13}, "shares_of_the_highest_filled_state_percent": {"S 3p": 69, "Ag 4d": 25, "Sc 3d": 3, "the rest": 2}, "shares_of_the_lowest_empty_state_percent": {"Sc 3d": 43, "Zr 4d": 37, "S 3p": 10, "the rest": 9}}, "ground_state": {"method": "r²SCAN", "program": "our DFT code", "energy_above_hull_meV_per_atom": 19, "magnetic_order": "none"}, "notes_on_the_results": {"notes": ["Part of Sc 3d lies far down, among the s bands, which pull its lower mark down to −9.5 eV, and can pull its centre too, which comes out at −3.06 eV, so neither is given as a value.", "Part of Zr 4d lies far down, among the s bands, which pull its lower mark down to −10.1 eV, and can pull its centre too, which comes out at −3.53 eV, so neither is given as a value.", "Energies are from the valence-band top, and states are counted down to −12 eV, or −17 for Sc 3d, Zr 4d and S 3p. A shell may have gaps between its marks, so its centre is a mean and needn't be a level. Weight in a distant band can pull a mark far out, and the centre too."]}, "run_times": {"this_property": ["Our DFT code, r²SCAN single point with density of states (11 atoms, 100 k-points, 900-point k-mesh for the density of states): 14 s on 16 vCPUs (AMD EPYC)."]}}